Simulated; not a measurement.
{"series": "Core levels after a step on zinc-blende ZnS(110), with one H₂S for each top Zn, a third of them split into SH and H: HfL₄ binds at S–H and loses L as HL", "what_changes": "the ligand L", "about": "These values are gathered from the members' own records, and the series may have further members that aren't given here. A pair of members is compared in the methods that have both. The methods disagree on it if two put it in opposite orders, each by more than any stated margin, and it's otherwise too close to tell if one is within that margin. Signs are counted likewise. A percentage is null where the mean size is within the margin. Agreement between methods doesn't show that they're right.", "quantities": [{"quantity": "Hf 4f7/2 binding energy from the clean face's vacuum level, in eV", "methods_and_checks": ["Plane-wave PAW DFT in VASP 6.6.1, as the difference of total energies with and without a core hole, corrected on a surface for the hole's periodic images. Each functional takes the same structure, which r²SCAN+rVV10 in our DFT code relaxed, mostly from a learned potential's proposal. Each element's binding energies are tied to one measured line, so the functionals' agreement on their size shows little, and it's their changes between members that test them. The runs have a frozen core, and on our test molecules r²SCAN's 2p shifts of Al, Si, P and S were on average 6 to 7% larger than all-electron PySCF's, by up to 0.6 eV, and some metals' were off by as large a share or more. A small shift whose initial- and final-state parts nearly cancel can be off by a larger one. A member with unlike atoms of an element gives the sort that its note names. Unless the quantity names an element, that atom can be of another element from one member to the next, as the one that binds comes first. Outside metals each face has its own zero, its vacuum level, so a change of binding energy between faces includes that of their potentials, and spectra wouldn't show it as it stands. Members can differ in their site and coverage, and their own records have the known errors."], "members": [{"member": "Cl", "note": "4f7/2 of Hf in Cl3Hf, bonded to 3 Cl, and to 3 S of the surface; its own record has a doubt; its sort is unchecked against measurements. Its energy was slow to settle, probably as electrons drifted into a level that the hole pulls down, so every functional's value may include some or all of that transfer.", "r²SCAN": 21.91, "HSE06": 21.93, "PBEsol": 21.48}, {"member": "NMe₂", "note": "4f7/2 of Hf in C6H18HfN3, bonded to 3 N, and to 2 S of the surface; its sort is unchecked against measurements", "r²SCAN": 20.04, "HSE06": 20.02, "PBEsol": 19.72}], "agreement": {"margin": 0.1, "all methods": {"on_each_member's_sign": {"agree": 2, "disagree": 0}, "on_each_pair's_order": {"agree": 1, "disagree": 0}}, "HSE06 against r²SCAN": {"on_each_member's_sign": {"agree": 2, "disagree": 0}, "on_each_pair's_order": {"agree": 1, "disagree": 0}, "mean_difference": 0.0, "mean_absolute_difference_as_percent_of_the_mean_size": 0.1, "mean_absolute_difference_in_changes_between_members_as_percent_of_their_mean_size": 2.1}, "PBEsol against r²SCAN": {"on_each_member's_sign": {"agree": 2, "disagree": 0}, "on_each_pair's_order": {"agree": 1, "disagree": 0}, "mean_difference": -0.375, "mean_absolute_difference_as_percent_of_the_mean_size": 1.8, "mean_absolute_difference_in_changes_between_members_as_percent_of_their_mean_size": 5.9}}}, {"quantity": "shift from the substrate's own line, of a surface atom that the species has changed, in eV", "methods_and_checks": ["Plane-wave PAW DFT in VASP 6.6.1, as the difference of total energies with and without a core hole, corrected on a surface for the hole's periodic images. Each functional takes the same structure, which r²SCAN+rVV10 in our DFT code relaxed, mostly from a learned potential's proposal. Each element's binding energies are tied to one measured line, so the functionals' agreement on their size shows little, and it's their changes between members that test them. The runs have a frozen core, and on our test molecules r²SCAN's 2p shifts of Al, Si, P and S were on average 6 to 7% larger than all-electron PySCF's, by up to 0.6 eV, and some metals' were off by as large a share or more. A small shift whose initial- and final-state parts nearly cancel can be off by a larger one. A member with unlike atoms of an element gives the sort that its note names. Unless the quantity names an element, that atom can be of another element from one member to the next, as the one that binds comes first. Outside metals each face has its own zero, its vacuum level, so a change of binding energy between faces includes that of their potentials, and spectra wouldn't show it as it stands. Members can differ in their site and coverage, and their own records have the known errors."], "members": [{"member": "Cl", "note": "2p3/2 of surface S bonded to H and Zn, and to Hf of the species; its sort is unchecked against measurements", "r²SCAN": 0.8, "HSE06": 0.82, "PBEsol": 0.7}, {"member": "NMe₂", "note": "2p3/2 of surface S bonded to H and Zn, and to Hf of the species; the mean of 1 at 0.27 and 1 at 0.82 in r²SCAN; its sort is unchecked against measurements", "r²SCAN": 0.55, "HSE06": 0.58, "PBEsol": 0.45}], "agreement": {"margin": 0.1, "all methods": {"on_each_member's_sign": {"agree": 2, "disagree": 0}, "on_each_pair's_order": {"agree": 1, "disagree": 0}}, "HSE06 against r²SCAN": {"on_each_member's_sign": {"agree": 2, "disagree": 0}, "on_each_pair's_order": {"agree": 1, "disagree": 0}, "mean_difference": 0.025, "mean_absolute_difference_as_percent_of_the_mean_size": 3.7, "mean_absolute_difference_in_changes_between_members_as_percent_of_their_mean_size": 4.0}, "PBEsol against r²SCAN": {"on_each_member's_sign": {"agree": 2, "disagree": 0}, "on_each_pair's_order": {"agree": 1, "disagree": 0}, "mean_difference": -0.1, "mean_absolute_difference_as_percent_of_the_mean_size": 14.8, "mean_absolute_difference_in_changes_between_members_as_percent_of_their_mean_size": 0.0}}}]}